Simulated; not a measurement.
{"material": "SrZrO₃/KTaO₃ on CaZrO₃(001)", "family": "junctions of perovskite oxides", "design": {"substrate": "CaZrO3", "face": "001", "first": "SrZrO3", "second": "KTaO3"}, "junction": "SrZrO₃/KTaO₃ on CaZrO₃(001)", "structure": "perovskite", "substrate": "CaZrO₃", "face": "(001)", "method": {"program": "dft", "version": "0.2.0 for most permittivities and relaxations of superlattices", "settings": "PAW at 520 eV. Each layer is relaxed in r²SCAN as a strained bulk crystal. Its band edges are those of a dielectric-dependent hybrid, which is PBE0 with its share of exact exchange set once to the inverse of the layer's electronic permittivity in r²SCAN. r²SCAN adds the shifts from a finer k-mesh and from spin–orbit coupling. The potentials at the atoms of an r²SCAN superlattice line up the two layers, whose middles are held while the interfaces relax, and the barriers are the mean of its two interfaces'."}, "check_against_measurements": {"summary": "The barrier for holes was compared with five measured junctions (Schafranek et al., 2011; Treske et al., 2015; Baniecki et al., 2017; Kim et al., 2019; Hoffmann et al., 2026), which are too few for a verdict. Two of the five are photoemission values that their authors think 0.3 and 0.4 eV too small, and two more junctions were left out since laboratories disagree. Its mean error was 0.58 eV in a value, more than the measured values' mean size of 0.34 eV, and 0.43 eV in a change between two junctions, which beats predicting no change (0.73 eV) only through one of the five. Two barriers calculated as 1.1 eV were measured as 0.16 and 0.30 eV, and one calculated as −0.54 eV as 0.15 eV. HSE06, which hadn't been chosen beforehand, did better on the same five, with 0.37 eV in a value and 0.16 eV in a change. The barrier for electrons did worse than predicting no change, with a mean error of 1.2 eV on six junctions, whose values were derived from valence offsets and gaps, or from tunnelling fits that their authors call underestimates (Kim et al., 2017 and 2019; Cho et al., 2021). Alloys and the gaps are unchecked.", "properties": {"barrier for holes": {"bar": "missed, with too few cases, an error in a change of 0.43 eV, against a bar of 0.35 and 0.73 for predicting no change, and an error in a value of 0.58 eV, against a bar of 0.17", "least_change_taken_as_resolved": "0.75 eV"}}, "failed": {"barrier for electrons": "an error in a change of 0.83 eV, against a bar of 0.13 and 0.27 for predicting no change"}}, "warnings": "An alloy is one small ordered cell, the interfaces are undoped, and the atoms don't vibrate. Whether a layer could be grown, or would relax its strain, separate or take another structure, is untested. Each bulk layer keeps a centre of inversion, so a ferroelectric is calculated unpolarised. The superlattice's free planes can polarise. In five junctions with a titanate, barring their moves in the plane changed the r²SCAN line-up by up to 0.05 eV. Relaxed in the DFT code's r²SCAN, eleven alloys' lattice constants lay from 0.1% below to 0.8% above the interpolated ones, so an alloy's strains can be out by that much. Two B cations in equal amounts are in rock-salt order, whose gap may be far from a random alloy's. The layers share an AO plane at one interface and a BO₂ plane at the other, and the barriers are the mean of the two. Those planes leave no charge even where the cations' valences differ, so any electron gas is left out.", "definitions": "The barrier for electrons is the second layer's conduction edge less the first's, and that for holes is the first's valence edge less the second's. Of the four methods, the last is the result, and the only one that the check against measurements speaks of. The substrate only sets the lattice in the plane. Strain is positive under tension, against a lattice that in an alloy is interpolated linearly between calculated ones.", "barriers_from_the_first_layer_into_the_second_eV": {"r²SCAN": {"electrons": -1.559, "holes": -0.077}, "HSE06": {"electrons": -1.589, "holes": -0.154}, "dielectric-dependent hybrid": {"electrons": -1.679, "holes": -0.335}, "that hybrid with spin–orbit coupling": {"electrons": -1.815, "holes": -0.32}}, "calculated_alignment": "straddling (type I)", "layers": [{"material": "SrZrO₃", "is_an_ordered_model_of_an_alloy": false, "strains_along_the_cell_vectors_in_the_plane_percent": [-2.43, -2.43], "principal_strains_in_the_plane_percent": [-2.43, -2.43], "strain_along_the_growth_percent": 1.85, "mean_bonds_A": {"Zr–O": 2.084}, "mean_B_O_B_angles_degrees": {"in the plane": 152.4, "across the plane": 160.4}, "electronic_permittivity_r2scan": 4.26, "share_of_exact_exchange": 0.235, "orbitals_of_the_edges_r2scan": {"valence": {"O 2p": 0.978, "Zr 4p": 0.005, "Sr 5s": 0.008}, "conduction": {"O 2p": 0.025, "Zr 4d": 0.974}}, "gap_eV": {"r²SCAN": 4.227, "HSE06": 5.283, "dielectric-dependent hybrid": 5.888, "that hybrid with spin–orbit coupling": 5.867}, "structure_before_relaxing_A": {"symbols": ["O", "O", "O", "O", "O", "O", "O", "O", "O", "O", "O", "O", "Zr", "Zr", "Zr", "Zr", "Sr", "Sr", "Sr", "Sr"], "cell": [[5.671, 0.0, 0.0], [0.0, 5.671, 0.0], [0.0, 0.0, 8.342023]], "positions": [[1.275975, 1.559525, -0.208536], [4.111475, 1.275975, 0.208536], [1.559525, 4.395025, -0.208536], [4.395025, 4.111475, 0.208536], [0.28357, 0.0, 2.085506], [2.55193, 2.8355, 2.085506], [1.275975, 1.559525, 4.379547], [4.111475, 1.275975, 3.962476], [1.559525, 4.395025, 4.379547], [4.395025, 4.111475, 3.962476], [-0.28357, 0.0, 6.256517], [3.11907, 2.8355, 6.256517], [0.0, 0.0, 0.0], [2.8355, 2.8355, 0.0], [0.0, 0.0, 4.171012], [2.8355, 2.8355, 4.171012], [2.8355, 0.0, 2.085506], [0.0, 2.8355, 2.085506], [2.8355, 0.0, 6.256517], [0.0, 2.8355, 6.256517]]}, "structure_after_relaxing_A": {"symbols": ["O", "O", "O", "O", "O", "O", "O", "O", "O", "O", "O", "O", "Zr", "Zr", "Zr", "Zr", "Sr", "Sr", "Sr", "Sr"], "cell": [[5.671, 0.0, 0.0], [0.0, 5.671, 0.0], [0.0, 0.0, 8.371972]], "positions": [[1.12942, 1.706098, 8.097185], [3.96492, 1.129402, 0.274787], [1.70608, 4.541598, 8.097185], [4.54158, 3.964902, 0.274787], [0.351085, 0.085815, 2.092993], [2.484415, 2.921315, 2.092993], [1.12942, 1.706098, 4.460772], [3.96492, 1.129402, 3.911199], [1.70608, 4.541598, 4.460772], [4.54158, 3.964902, 3.911199], [5.319915, -0.085815, 6.278979], [3.186585, 2.749685, 6.278979], [0.0, -0.0, -0.0], [2.8355, 2.8355, -0.0], [0.0, -0.0, 4.185986], [2.8355, 2.8355, 4.185986], [2.855218, -0.162294, 2.092993], [-0.019718, 2.673206, 2.092993], [2.815782, 0.162294, 6.278979], [0.019718, 2.997794, 6.278979]]}}, {"material": "KTaO₃", "is_an_ordered_model_of_an_alloy": false, "strains_along_the_cell_vectors_in_the_plane_percent": [0.5, 0.5], "principal_strains_in_the_plane_percent": [0.5, 0.5], "strain_along_the_growth_percent": -0.17, "mean_bonds_A": {"Ta–O": 2.001}, "mean_B_O_B_angles_degrees": {"in the plane": 180.0, "across the plane": 180.0}, "electronic_permittivity_r2scan": 4.92, "share_of_exact_exchange": 0.203, "orbitals_of_the_edges_r2scan": {"valence": {"O 2p": 1.0}, "conduction": {"Ta 5d": 1.0}}, "gap_eV": {"r²SCAN": 2.59, "HSE06": 3.54, "dielectric-dependent hybrid": 3.875, "that hybrid with spin–orbit coupling": 3.732}, "structure_before_relaxing_A": {"symbols": ["O", "O", "O", "O", "O", "O", "O", "O", "O", "O", "O", "O", "Ta", "Ta", "Ta", "Ta", "K", "K", "K", "K"], "cell": [[5.671, 0.0, 0.0], [0.0, 5.671, 0.0], [0.0, 0.0, 7.956336]], "positions": [[1.275975, 1.559525, -0.198919], [4.111475, 1.275975, 0.198919], [1.559525, 4.395025, -0.198919], [4.395025, 4.111475, 0.198919], [0.283536, 0.0, 1.989084], [2.551964, 2.8355, 1.989084], [1.275975, 1.559525, 4.177087], [4.111475, 1.275975, 3.77925], [1.559525, 4.395025, 4.177087], [4.395025, 4.111475, 3.77925], [-0.283536, 0.0, 5.967252], [3.119036, 2.8355, 5.967252], [0.0, 0.0, 0.0], [2.8355, 2.8355, 0.0], [0.0, 0.0, 3.978168], [2.8355, 2.8355, 3.978168], [2.8355, 0.0, 1.989084], [0.0, 2.8355, 1.989084], [2.8355, 0.0, 5.967252], [0.0, 2.8355, 5.967252]]}, "structure_after_relaxing_A": {"symbols": ["O", "O", "O", "O", "O", "O", "O", "O", "O", "O", "O", "O", "Ta", "Ta", "Ta", "Ta", "K", "K", "K", "K"], "cell": [[5.671, 0.0, 0.0], [0.0, 5.671, 0.0], [0.0, 0.0, 7.966278]], "positions": [[1.41777, 1.417735, 7.966267], [4.25327, 1.417765, 1.1e-05], [1.41773, 4.253235, 7.966267], [4.25323, 4.253265, 1.1e-05], [-1.2e-05, 6.7e-05, 1.991569], [2.835512, 2.835567, 1.991569], [1.41777, 1.417735, 3.98315], [4.25327, 1.417765, 3.983128], [1.41773, 4.253235, 3.98315], [4.25323, 4.253265, 3.983128], [5.671012, -6.7e-05, 5.974708], [2.835488, 2.835433, 5.974708], [-0.0, 0.0, 0.0], [2.8355, 2.8355, 0.0], [-0.0, 0.0, 3.983139], [2.8355, 2.8355, 3.983139], [2.835521, 6.2e-05, 1.991569], [-2.1e-05, 2.835562, 1.991569], [2.835479, -6.2e-05, 5.974708], [2.1e-05, 2.835438, 5.974708]]}}], "superlattice": {"thicknesses_A": {"KTaO₃": 21.9, "SrZrO₃": 27.2}, "atoms_held": [1, 3, 6, 8, 11, 14, 17, 20, 23, 26, 29, 31, 34, 36, 39, 42, 45, 48, 51, 53, 56, 59, 63, 66, 70, 73, 76, 79, 82, 85, 89, 92, 95, 98, 102, 105, 108, 111, 115, 118], "structure_before_relaxing_A": {"symbols": ["O", "O", "O", "O", "O", "O", "O", "O", "O", "O", "O", "O", "O", "O", "O", "O", "O", "O", "O", "O", "O", "O", "O", "O", "O", "O", "O", "O", "O", "O", "O", "O", "O", "Ta", "Ta", "Ta", "Ta", "Ta", "Ta", "Ta", "Ta", "Ta", "Ta", "Ta", "K", "K", "K", "K", "K", "K", "K", "K", "K", "K", "K", "O", "O", "O", "O", "O", "O", "O", "O", "O", "O", "O", "O", "O", "O", "O", "O", "O", "O", "O", "O", "O", "O", "O", "O", "O", "O", "O", "O", "O", "O", "O", "O", "O", "O", "O", "O", "O", "O", "O", "Zr", "Zr", "Zr", "Zr", "Zr", "Zr", "Zr", "Zr", "Zr", "Zr", "Zr", "Zr", "Zr", "Sr", "Sr", "Sr", "Sr", "Sr", "Sr", "Sr", "Sr", "Sr", "Sr", "Sr", "Sr", "Sr"], "cell": [[5.671, 0.0, 0.0], [0.0, 5.671, 0.0], [0.0, 0.0, 49.116174]], "positions": [[1.41777, 1.417735, 49.116163], [1.41777, 1.417735, 7.966267], [1.41777, 1.417735, 15.932545], [4.25327, 1.417765, 7.966289], [4.25327, 1.417765, 15.932567], [1.41773, 4.253235, 49.116163], [1.41773, 4.253235, 7.966267], [1.41773, 4.253235, 15.932545], [4.25323, 4.253265, 7.966289], [4.25323, 4.253265, 15.932567], [5.670988, 6.7e-05, 1.991569], [5.670988, 6.7e-05, 9.957847], [5.670988, 6.7e-05, 17.924125], [2.835512, 2.835567, 1.991569], [2.835512, 2.835567, 9.957847], [2.835512, 2.835567, 17.924125], [1.41777, 1.417735, 3.98315], [1.41777, 1.417735, 11.949428], [1.41777, 1.417735, 19.915706], [4.25327, 1.417765, 3.983128], [4.25327, 1.417765, 11.949406], [4.25327, 1.417765, 19.915684], [1.41773, 4.253235, 3.98315], [1.41773, 4.253235, 11.949428], [1.41773, 4.253235, 19.915706], [4.25323, 4.253265, 3.983128], [4.25323, 4.253265, 11.949406], [4.25323, 4.253265, 19.915684], [1.2e-05, 5.670933, 5.974708], [1.2e-05, 5.670933, 13.940986], [2.835488, 2.835433, 5.974708], [2.835488, 2.835433, 13.940986], [2.835488, 2.835433, 21.907264], [0.0, 0.0, 0.0], [0.0, 0.0, 7.966278], [0.0, 0.0, 15.932556], [2.8355, 2.8355, 7.966278], [2.8355, 2.8355, 15.932556], [0.0, 0.0, 3.983139], [0.0, 0.0, 11.949417], [0.0, 0.0, 19.915695], [2.8355, 2.8355, 3.983139], [2.8355, 2.8355, 11.949417], [2.8355, 2.8355, 19.915695], [2.835521, 6.2e-05, 1.991569], [2.835521, 6.2e-05, 9.957847], [2.835521, 6.2e-05, 17.924125], [5.670979, 2.835562, 1.991569], [5.670979, 2.835562, 9.957847], [5.670979, 2.835562, 17.924125], [2.835479, 5.670938, 5.974708], [2.835479, 5.670938, 13.940986], [2.1e-05, 2.835438, 5.974708], [2.1e-05, 2.835438, 13.940986], [2.1e-05, 2.835438, 21.907264], [1.12942, 1.706098, 23.725471], [1.12942, 1.706098, 32.097443], [1.12942, 1.706098, 40.469415], [3.96492, 1.129402, 24.275045], [3.96492, 1.129402, 32.647017], [3.96492, 1.129402, 41.018989], [3.96492, 1.129402, 0.274787], [1.70608, 4.541598, 23.725471], [1.70608, 4.541598, 32.097443], [1.70608, 4.541598, 40.469415], [4.54158, 3.964902, 24.275045], [4.54158, 3.964902, 32.647017], [4.54158, 3.964902, 41.018989], [4.54158, 3.964902, 0.274787], [0.351085, 0.085815, 26.093251], [0.351085, 0.085815, 34.465223], [0.351085, 0.085815, 42.837195], [2.484415, 2.921315, 26.093251], [2.484415, 2.921315, 34.465223], [2.484415, 2.921315, 42.837195], [1.12942, 1.706098, 28.46103], [1.12942, 1.706098, 36.833002], [1.12942, 1.706098, 45.204974], [3.96492, 1.129402, 27.911457], [3.96492, 1.129402, 36.283429], [3.96492, 1.129402, 44.655401], [1.70608, 4.541598, 28.46103], [1.70608, 4.541598, 36.833002], [1.70608, 4.541598, 45.204974], [4.54158, 3.964902, 27.911457], [4.54158, 3.964902, 36.283429], [4.54158, 3.964902, 44.655401], [5.319915, 5.585185, 21.907265], [5.319915, 5.585185, 30.279237], [5.319915, 5.585185, 38.651209], [5.319915, 5.585185, 47.023181], [3.186585, 2.749685, 30.279237], [3.186585, 2.749685, 38.651209], [3.186585, 2.749685, 47.023181], [0.0, 0.0, 24.000258], [0.0, 0.0, 32.37223], [0.0, 0.0, 40.744202], [2.8355, 2.8355, 24.000258], [2.8355, 2.8355, 32.37223], [2.8355, 2.8355, 40.744202], [2.8355, 2.8355, 0.0], [0.0, 0.0, 28.186244], [0.0, 0.0, 36.558216], [0.0, 0.0, 44.930188], [2.8355, 2.8355, 28.186244], [2.8355, 2.8355, 36.558216], [2.8355, 2.8355, 44.930188], [2.855218, 5.508706, 26.093251], [2.855218, 5.508706, 34.465223], [2.855218, 5.508706, 42.837195], [5.651282, 2.673206, 26.093251], [5.651282, 2.673206, 34.465223], [5.651282, 2.673206, 42.837195], [2.815782, 0.162294, 21.907265], [2.815782, 0.162294, 30.279237], [2.815782, 0.162294, 38.651209], [2.815782, 0.162294, 47.023181], [0.019718, 2.997794, 30.279237], [0.019718, 2.997794, 38.651209], [0.019718, 2.997794, 47.023181]]}, "structure_after_relaxing_A": {"symbols": ["O", "O", "O", "O", "O", "O", "O", "O", "O", "O", "O", "O", "O", "O", "O", "O", "O", "O", "O", "O", "O", "O", "O", "O", "O", "O", "O", "O", "O", "O", "O", "O", "O", "Ta", "Ta", "Ta", "Ta", "Ta", "Ta", "Ta", "Ta", "Ta", "Ta", "Ta", "K", "K", "K", "K", "K", "K", "K", "K", "K", "K", "K", "O", "O", "O", "O", "O", "O", "O", "O", "O", "O", "O", "O", "O", "O", "O", "O", "O", "O", "O", "O", "O", "O", "O", "O", "O", "O", "O", "O", "O", "O", "O", "O", "O", "O", "O", "O", "O", "O", "O", "Zr", "Zr", "Zr", "Zr", "Zr", "Zr", "Zr", "Zr", "Zr", "Zr", "Zr", "Zr", "Zr", "Sr", "Sr", "Sr", "Sr", "Sr", "Sr", "Sr", "Sr", "Sr", "Sr", "Sr", "Sr", "Sr"], "cell": [[5.671, 0.0, 0.0], [0.0, 5.671, 0.0], [0.0, 0.0, 49.116174]], "positions": [[1.481617, 1.281098, 48.856014], [1.41777, 1.417735, 7.966267], [1.413221, 1.419933, 15.923517], [4.25327, 1.417765, 7.966289], [4.25143, 1.42182, 15.937407], [1.272326, 4.198059, 48.86021], [1.41773, 4.253235, 7.966267], [1.415198, 4.256753, 15.920814], [4.25323, 4.253265, 7.966289], [4.249997, 4.254522, 15.935814], [5.725154, -0.000378, 1.957686], [5.670988, 6.7e-05, 9.957847], [5.687786, -0.005756, 17.916188], [2.792831, 2.8317, 2.043963], [2.835512, 2.835567, 9.957847], [2.80115, 2.837416, 17.914942], [1.415109, 1.419388, 4.004519], [1.41777, 1.417735, 11.949428], [1.436387, 1.389441, 19.971702], [4.2637, 1.414347, 3.972361], [4.25327, 1.417765, 11.949406], [4.24039, 1.413956, 19.869022], [1.421891, 4.262967, 4.004042], [1.41773, 4.253235, 11.949428], [1.425644, 4.271427, 19.974679], [4.263712, 4.261332, 3.971818], [4.25323, 4.253265, 11.949406], [4.214672, 4.284386, 19.893031], [-0.005628, 5.673159, 5.972585], [1.2e-05, 5.670933, 13.940986], [2.84497, 2.836528, 5.988735], [2.835488, 2.835433, 13.940986], [2.921197, 2.786114, 21.852404], [-0.018071, 0.012892, -0.025592], [0.0, 0.0, 7.966278], [0.012191, 0.002418, 15.927544], [2.8355, 2.8355, 7.966278], [2.844016, 2.838546, 15.927783], [-0.020905, 0.017916, 3.992004], [0.0, 0.0, 11.949417], [0.008396, 0.049414, 19.918505], [2.804918, 2.853894, 3.981741], [2.8355, 2.8355, 11.949417], [2.857932, 2.887866, 19.917816], [2.833877, 0.016508, 2.004936], [2.835521, 6.2e-05, 9.957847], [2.838561, 0.014119, 17.891877], [5.655377, 2.852883, 2.004852], [5.670979, 2.835562, 9.957847], [5.676884, 2.848777, 17.909594], [2.83234, 5.675288, 5.981135], [2.835479, 5.670938, 13.940986], [-0.007213, 2.839291, 5.980848], [2.1e-05, 2.835438, 13.940986], [0.008511, 2.874198, 21.949104], [1.143042, 1.694049, 23.970329], [1.12942, 1.706098, 32.097443], [1.125648, 1.707512, 40.479845], [3.967363, 1.120871, 24.103263], [3.96492, 1.129402, 32.647017], [3.954057, 1.117452, 41.003418], [4.420238, 1.519128, -0.072105], [1.766041, 4.588221, 23.784906], [1.70608, 4.541598, 32.097443], [1.709038, 4.544408, 40.480026], [4.512941, 3.996802, 24.301776], [4.54158, 3.964902, 32.647017], [4.552635, 3.95263, 41.001782], [4.159981, 4.425826, -0.069413], [0.297226, 0.044811, 26.107254], [0.351085, 0.085815, 34.465223], [0.310003, 0.074198, 42.837231], [2.544303, 2.924034, 26.107755], [2.484415, 2.921315, 34.465223], [2.52056, 2.91097, 42.828211], [1.134743, 1.706801, 28.451821], [1.12942, 1.706098, 36.833002], [1.070788, 1.750991, 45.118897], [3.959779, 1.116982, 27.920819], [3.96492, 1.129402, 36.283429], [3.935682, 1.089708, 44.738506], [1.718661, 4.546255, 28.449021], [1.70608, 4.541598, 36.833002], [1.757843, 4.586938, 45.118403], [4.571643, 3.940846, 27.973342], [4.54158, 3.964902, 36.283429], [4.568419, 3.930185, 44.738827], [5.529888, 5.666052, 21.853697], [5.325689, 5.592016, 30.286915], [5.319915, 5.585185, 38.651209], [5.476539, 5.647739, 47.041243], [3.184394, 2.744494, 30.287568], [3.186585, 2.749685, 38.651209], [3.044788, 2.804898, 46.998464], [0.034775, -0.025147, 24.030287], [0.0, 0.0, 32.37223], [-0.006638, 0.000257, 40.737047], [2.818241, 2.830395, 24.032896], [2.8355, 2.8355, 32.37223], [2.840821, 2.835936, 40.735705], [2.830507, 2.847038, -0.033594], [-0.00143, 0.000437, 28.199624], [0.0, 0.0, 36.558216], [0.017845, -0.020678, 44.924268], [2.850465, 2.841522, 28.200179], [2.8355, 2.8355, 36.558216], [2.813999, 2.813715, 44.91843], [2.86009, 5.542375, 26.053487], [2.855218, 5.508706, 34.465223], [2.845789, 5.515606, 42.84265], [5.674394, 2.691899, 26.108273], [5.651282, 2.673206, 34.465223], [5.657978, 2.680746, 42.842904], [2.868852, 0.085625, 21.922541], [2.817174, 0.162257, 30.277505], [2.815782, 0.162294, 38.651209], [2.858788, 0.030992, 47.045123], [0.021798, 2.996506, 30.278371], [0.019718, 2.997794, 38.651209], [-0.036654, 2.865056, 47.046422]]}}, "run_times": ["r²SCAN relaxation of a strained layer in the DFT code, 4 runs (20 atoms): 19 to 103 s each on 16 vCPUs (AMD EPYC, Intel Xeon).", "r²SCAN bands and permittivity of a strained layer in the DFT code (20 atoms): 69 s on 16 vCPUs (AMD EPYC).", "r²SCAN, HSE06, dielectric-dependent hybrid and spin–orbit levels of a strained layer in the DFT code, 2 runs (20 atoms): 173 to 293 s each on 16 vCPUs (AMD EPYC, Intel Xeon).", "r²SCAN bands and permittivity of a strained layer in the DFT code (20 atoms): 354 s on 16 vCPUs (Intel Xeon).", "r²SCAN relaxation of the superlattice (120 atoms): 596 s on 16 vCPUs (Intel Xeon)."]}